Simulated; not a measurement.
{"formula": "PdAuBi", "space_group": "Cmcm", "property": "orbital make-up of the electronic states", "method": {"name": "r²SCAN, with Löwdin's projections of the states", "program": "our DFT code", "known_error": "In our tests on 61 crystals, our DFT code and VASP agreed within 0.05 eV on a centre and 1 point on a share nine times in ten, but another choice of orbitals often changes a share by 10 to 60% of itself, and typically moves a centre by 0.1 eV, or by 0.3 for an early metal's d and 0.7 for a metal's p."}, "notes": ["Our DFT code projects the states on free atoms' orbitals, made orthogonal by Löwdin's method, and our own script averages over energy, so counts and shares are approximate.", "A shell's centre is the mean energy of the middle 80% of its filled states, over all its element's atoms, and its marks are the means around their 10% and 90% points. Its count includes its share of the bonds, so a formally empty shell has one too.", "Energies are from the Fermi level, and states are counted down to −12 eV, or −17 for Bi 6s and Bi 6p. A shell may have gaps between its marks, so its centre is a mean and needn't be a level. Weight in a distant band can pull a mark far out, and the centre too.", "Densities of states are of both spins, and are converged to about 5%, except beside narrow peaks and in dips. Those at the Fermi level are averaged over about 0.1 eV, so beside a steep edge they take in its tail.", "The rest of the states lies in shells that aren't named, such as most elements' outer s, or in no orbital, as between the atoms. Most metals' empty p shells aren't projected on, so their neighbours' counts and shares take in part of that weight.", "These states are calculated without spin–orbit coupling, which would split Au 5d and Bi 6p."], "caution": "The crystal's structure or ground state is in some doubt; see the notes after the results.", "values": {"filled_shells": {"Pd 4d": {"electrons_per_atom": 9.4, "centre_eV": -2.93, "lower_mark_eV": -5.0, "upper_mark_eV": -1.6}, "Au 5d": {"electrons_per_atom": 9.7, "centre_eV": -4.13, "lower_mark_eV": -5.5, "upper_mark_eV": -2.2}, "Bi 6s": {"electrons_per_atom": 1.9, "centre_eV": -10.83, "lower_mark_eV": -12.3, "upper_mark_eV": -3.7}, "Bi 6p": {"electrons_per_atom": 3.0, "centre_eV": -3.39, "lower_mark_eV": -6.0, "upper_mark_eV": -0.6}}, "states_at_the_fermi_level_per_eV_per_atom": 0.3, "mean_states_per_eV_per_atom_in_ranges_from_the_fermi_level": {"−1.5 to 0 eV": 0.51, "−0.3 to 0 eV": 0.31, "0 to 0.3 eV": 0.3, "0 to 1.5 eV": 0.38}, "shares_at_the_fermi_level_percent": {"Bi 6p": 48, "Pd 4d": 20, "Au 5d": 7, "Bi 6s": 5, "the rest": 21}, "states_at_the_fermi_level_per_eV_per_atom_of_its_element": {"Pd 4d": 0.18, "Au 5d": 0.06, "Bi 6s": 0.042, "Bi 6p": 0.43}}, "structure": {"cell": {"a": 3.934, "b": 11.29, "c": 5.591}, "sites": [["Pd", "4c", 0, 0.3723, 0.25], ["Au", "4a", 0, 0, 0], ["Bi", "4c", 0, 0.6961, 0.25]], "relaxed_in": "r²SCAN", "starting_structure": "a calculated one from the Alexandria database"}, "ground_state": {"method": "r²SCAN", "program": "our DFT code", "energy_above_hull_meV_per_atom": 50, "magnetic_order": "none"}, "notes_on_the_results": {"notes": ["Within 1.5 eV of the Fermi level the density of states, per eV and atom and averaged over about 0.1 eV, is highest (0.81) at the lower end of that range. Within 1.5 eV of the Fermi level it is lowest (0.29) at −0.05 eV.", "The remaining notes are on the crystal's structure and ground state.", "The crystal's relaxation moved far from the starting structure."]}, "run_times": {"this_property": ["Our DFT code, r²SCAN single point with density of states (6 atoms, 700 k-points, 3,888-point k-mesh for the density of states): 24 s on 16 vCPUs (AMD EPYC)."]}}